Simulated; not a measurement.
{"formula": "SrCa2PN", "space_group": "P4/mmm", "property": "band gap", "method": {"name": "HSE06, without phonons or spin–orbit coupling, but for the values that name the coupling", "program": "dft", "known_error": "In our tests on 150 semiconductors to which it gave 1 to 4 eV, HSE06 missed the measured gap by 0.3 eV on average, and was up to about 1 eV too narrow in ionic ones."}, "values": {"band_gap_eV": 1.17, "gap_type": "direct", "valence_top_at": "Γ", "conduction_bottom_at": "Γ", "least_direct_gap_eV": 1.17, "band_gap_with_spin_orbit_eV": 1.17}, "structure": {"cell": {"a": 4.726, "c": 5.028}, "sites": [["Sr", "1a", 0, 0, 0], ["Ca", "2e", 0, 0.5, 0.5], ["P", "1c", 0.5, 0.5, 0], ["N", "1b", 0, 0, 0.5]], "relaxed_in": "r²SCAN", "starting_structure": "a calculated one from the Alexandria database"}, "ground_state": {"method": "r²SCAN", "program": "dft", "energy_above_hull_meV_per_atom": 57, "band_gap_eV": 0.72, "magnetic_order": "none"}, "notes_on_the_results": {"notes": ["Spin–orbit coupling doesn't change the gap in r²SCAN on this structure, and so is taken not to change HSE06's."]}, "run_times": {"this_property": ["HSE06 single point (5 atoms, 128 k-points): 9 s on 16 vCPUs (AMD EPYC).", "r²SCAN+SOC single point with band energies (5 atoms, 128 k-points, with a search for the band edges over many further k-points): 7 s on 16 vCPUs (AMD EPYC).", "Together these used 4.3 vCPU-minutes.", "Of these, the runs added for a study of the band edges with spin–orbit coupling (methods run: r²SCAN+SOC) used 1.9 vCPU-minutes.", "A calculation may also rest on runs that weren't added for it."]}}